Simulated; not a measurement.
{"formula": "Te2Se", "space_group": "P-3m1", "property": "band gap", "method": {"name": "HSE06, without phonons or spin–orbit coupling, but for the values that name the coupling", "program": "dft", "known_error": "In our tests HSE06 closed several narrow gaps, of up to 0.3 eV, and an optical one of 0.75 eV. A zero can also be false where the real crystal has a lower symmetry."}, "notes": ["The calculation keeps the crystal's symmetry, so it could miss a gap that needs orbitals or charges to order, or atoms to pair."], "structure": {"cell": {"a": 4.173, "c": 5.632}, "sites": [["Te", "2d", "1/3", "2/3", 0.3346], ["Se", "1a", 0, 0, 0]], "relaxed_in": "r²SCAN+rVV10", "starting_structure": "a calculated one from the Alexandria database"}, "values": {"band_gap_eV": 0.0, "band_gap_with_spin_orbit_eV": 0.0}, "ground_state": {"method": "r²SCAN+rVV10", "program": "dft", "energy_above_hull_meV_per_atom": 83, "band_gap_eV": 0.0, "band_gap_with_spin_orbit_eV": 0.0, "magnetic_order": "none"}, "notes_on_the_results": {"notes": ["The valence and conduction bands overlap, by at least 0.46 eV.", "When HSE06 is made self-consistent with spin–orbit coupling, any gap is still under 0.05 eV.", "The remaining notes are on the crystal's structure and ground state.", "The crystal lies 83 meV per atom above another structure of this formula, one from our own calculations in space group C2, whose strongest bonds, judged by their lengths, form chains."]}, "run_times": {"this_property": ["HSE06 single point with band energies (3 atoms, 240 k-points, bands at 11 k-points): 17 s on 16 vCPUs (AMD EPYC).", "HSE06+SOC single point with band energies (3 atoms, 240 k-points, bands at 2 k-points): 2.2 min on 16 vCPUs (AMD EPYC).", "Together these used 40 vCPU-minutes."]}}